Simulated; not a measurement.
{"formula": "Y5Ge2Sb2", "space_group": "Cmce", "property": "plasma frequency and Fermi velocity", "method": {"name": "r²SCAN+rVV10", "program": "The DFT code and BoltzTraP2 26.3.1", "known_error": "In our tests on 28 metals, its plasma frequencies missed the measured ones by 13% in the median and were mostly too high, most of all in the magnets Fe and FeSn, at 1.7 and 2.6 times the measured."}, "notes": ["BoltzTraP2 interpolated the bands from 620 irreducible k-points. The sums over the Fermi surface are at 300 K, without spin–orbit coupling. The plasma frequency is Drude's, unscreened. All electrons are taken to have one mean free path λ, which isn't calculated. Correlations that make electrons heavier are left out."], "structure": {"cell": {"a": 15.067, "b": 7.909, "c": 7.931}, "sites": [["Y", "4a", 0, 0, 0], ["Y", "16g", 0.1271, 0.1625, 0.3384], ["Ge", "8f", 0, 0.1418, 0.6405], ["Sb", "8d", 0.2043, 0, 0]], "relaxed_in": "r²SCAN+rVV10", "starting_structure": "a calculated one from the Materials Project"}, "values": {"plasma_frequency_eV": 1.83, "rms_fermi_velocity_1e5_m_per_s": 2.1, "resistivity_times_mean_free_path_1e-16_ohm_m2": 33.4, "lowest_plasma_frequency_eV": 1.54, "highest_plasma_frequency_eV": 1.97, "resistivity_times_mean_free_path_along_best_axis_1e-16_ohm_m2": 29.7, "resistivity_times_mean_free_path_along_worst_axis_1e-16_ohm_m2": 42.4}, "ground_state": {"method": "r²SCAN+rVV10", "program": "dft", "energy_above_hull_meV_per_atom": 5, "magnetic_order": "none"}, "notes_on_the_results": {"notes": ["The plasma frequency is 1.97 eV along b, 1.95 along c and 1.54 along a, with a root mean square of 1.83. On their own k-mesh, these sums have 0.76 states per eV and atom at the Fermi level.", "The resistivity times λ is 29.7 × 10⁻¹⁶ Ω m² along c, 30.7 along b and 42.4 along a, with a harmonic mean of 33.4."]}, "run_times": {"this_property": ["r²SCAN+rVV10 single point with band energies, 7 runs (18 atoms, 90 k-points): from 12 s (bands at 36 k-points) to 81 s (bands at 207 k-points) on 16 vCPUs, summing to 6.3 min.", "BoltzTraP2, band interpolation and Boltzmann transport, 4 runs (18 atoms, 8 bands): from 2 s (100 irreducible k-points) to 4 s (620 irreducible k-points) on 4 vCPUs (Intel Xeon), summing to 12 s.", "Together these used 1.7 vCPU-hours."]}}